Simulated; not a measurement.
{"formula": "BaMgZnV2O8", "space_group": "Iba2", "property": "spin–orbit splittings at the band edges", "method": {"name": "r²SCAN with spin–orbit coupling", "program": "dft", "known_error": "In our tests on 11 semiconductors with no atom heavier than tellurium, r²SCAN's split-off energies were typically 5% under the measured ones (in Carrier and Wei, arXiv:cond-mat/0403409), while its gaps are usually too narrow, and its spin splittings have had only one test against measurement (Sakano et al., arXiv:1205.3005)."}, "notes": ["The bands, and so the gap, were made self-consistent with spin–orbit coupling, with no atom moved.", "Coordinates of k are in the reciprocal axes of the conventional cell.", "The remaining notes are on the crystal's structure and ground state.", "In our tests on thirteen oxides of pentavalent V, the gap in r²SCAN was from 13% narrower than the measured one to 30% wider, and more often wider."], "structure": {"cell": {"a": 8.422, "b": 12.449, "c": 12.438}, "sites": [["Ba", "8c", 0.1247, 0.2499, 0], ["Mg", "8c", 0.1262, 0.0819, 0.33], ["Zn", "8c", 0.1241, 0.4179, 0.6664], ["V", "4a", 0, 0, 0.0791], ["V", "4b", 0, 0.5, 0.4187], ["V", "8c", 0.249, 0.1697, 0.7496], ["O", "8c", 0.0966, 0.0867, 0.4969], ["O", "8c", 0.0972, 0.4127, 0.5007], ["O", "8c", 0.1171, 0.0908, 0.8219], ["O", "8c", 0.1179, 0.4074, 0.1757], ["O", "8c", 0.1328, 0.0732, 0.1574], ["O", "8c", 0.1319, 0.4269, 0.8409], ["O", "8c", 0.1517, 0.2512, 0.662], ["O", "8c", 0.1548, 0.2478, 0.3363]], "relaxed_in": "r²SCAN", "starting_structure": "a calculated one from the Materials Project"}, "values": {"r²SCAN_gap_without_the_coupling_eV": 3.55, "r²SCAN_gap_with_the_coupling_eV": 3.55, "valence_top_at": "near k = (0, 0.58, 0.42)", "conduction_bottom_at": "Γ", "valence_spin_splitting_meV": 0, "conduction_spin_splitting_meV": 0, "conduction_spin_splitting_coefficient_α_eV_Å": "under 0.05"}, "ground_state": {"method": "r²SCAN", "program": "dft", "energy_above_hull_meV_per_atom": 0, "magnetic_order": "none"}, "notes_on_the_results": {"notes": ["Without the coupling, neither edge is a threefold level that lies clear of the other bands, so no split-off energy is given.", "Spins at the valence edge: the band's two branches lie within 1 meV of each other. The edge lies 0.059 Å⁻¹ from the zone-boundary point k = (0, 0.5, 0.5), where time reversal makes them meet, and 2.0 meV higher than the band there. That is more than the splitting, so the edge has been moved by something else, and no linear coefficient describes it.", "Spins at the conduction edge: the band's two branches lie within 1 meV of each other. Near Γ they have no splitting that is linear in k, or one with a coefficient under 0.05 eV Å. The fit gives about 0.005, which is too small to be resolved here."]}, "run_times": {"this_property": ["r²SCAN+SOC single point with band energies (52 atoms, 3×3×3 k-mesh, with a search for the band edges over many further k-points): 4.4 min on 16 vCPUs (AMD EPYC)."]}}